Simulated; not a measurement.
{"formula": "Cs2PuO4", "space_group": "I4/mmm", "property": "effective masses", "method": {"name": "r²SCAN without spin–orbit coupling or phonons, as the bare bands' conductivity masses, averaged over each edge's carriers at 300 K", "program": "The DFT code and BoltzTraP2 26.3.1"}, "notes": ["A carrier's mass is the harmonic mean over directions.", "The distance to the next band is the least at one k-point, among the states within 0.1 eV of the edge.", "The moments are held in their order, which a real crystal may have lost at 300 K. Another order, even of nearly the same energy, can halve or double a heavy mass.", "Values are capped at 50 mₑ. A heavier mass is only rough, and the interpolation's noise can make it far too light.", "In reality an actinide's 5f bands are much changed by spin–orbit coupling and by correlation, which are left out, so the figures for any edge that is made of them are only a rough guide.", "The remaining notes are on the crystal's structure and ground state.", "A partly filled 5f shell has several states in r²SCAN, and a calculation can end in one that is up to 0.1 eV per atom above the lowest, with another gap and another ranking of the magnetic orders.", "r²SCAN puts the filled 5f levels of plutonium too high and the empty ones too low, so the real gap may be much wider than r²SCAN's, as it was by 1.5 to 2 eV in our tests of three dioxides.", "The ground state's two gaps alone don't show whether spin–orbit coupling has inverted the bands.", "With spin–orbit coupling a gap in r²SCAN is usually too narrow, unless the bands are inverted, so it needn't be nearer the real one than the gap without.", "r²SCAN can choose the wrong magnetic order, or give one to a crystal that really has none."], "caution": "Some of these results are doubtful; see the notes after them.", "values": {"electron_mass_mₑ": 4.7, "electron_masses_by_direction_mₑ": {"in the ab plane": 3.1, "along c": "over 50"}, "electron_density_of_states_mass_mₑ": 11, "effective_density_of_conduction_states_at_300_K_per_cm3": 8.8e+20, "distance_to_the_next_conduction_band_of_its_spin_eV": 0.0, "hole_mass_mₑ": 15, "hole_masses_by_direction_mₑ": {"in the ab plane": 10, "along c": "over 50"}, "hole_density_of_states_mass_mₑ": 14, "effective_density_of_valence_states_at_300_K_per_cm3": 1.4e+21, "distance_to_the_next_valence_band_of_its_spin_eV": 0.74}, "structure": {"cell": {"a": 4.385, "c": 14.842}, "sites": [["Cs", "4e", 0, 0, 0.3473], ["Pu", "2a", 0, 0, 0], ["O", "4c", 0, 0.5, 0], ["O", "4e", 0, 0, 0.1263]], "relaxed_in": "r²SCAN", "starting_structure": "a calculated one from the Materials Project"}, "ground_state": {"method": "r²SCAN", "program": "dft", "energy_above_hull_meV_per_atom": 0, "magnetic_order": "antiferromagnetic"}, "notes_on_the_results": {"notes": ["Spin–orbit coupling, which is left out, takes much of r²SCAN's gap, so the real masses may be far from these, and even several times lighter.", "Electrons: 3.14 mₑ in the ab plane and 7700 along c, with a harmonic mean of 4.71. Their density-of-states mass, with all bands and valleys, is 10.7 mₑ. Two bands of one spin meet at the edge, to within 5 meV.", "Holes: 10.0 mₑ in the ab plane and 450 along c, with a harmonic mean of 14.9. Their density-of-states mass, with all bands and valleys, is 14.3 mₑ. At the edge's own wavevector, the next band of its spin lies 0.86 eV lower. Among the states within 0.1 eV of the edge, that vertical distance falls to about 0.74 eV.", "The gap of these bands, 0.60 eV, is well under HSE06's, 2.53, so their edges may be other states than the real ones, or have other shapes.", "The magnetic cell is twice as large as the crystal's primitive cell. That folds the bands, so the next band can be the same one, brought from another wavevector.", "The remaining notes are on the crystal's structure and ground state.", "The ground state's moments on plutonium are the spins alone, without the orbital moments that spin–orbit coupling brings. The real moments on plutonium, and their order, may be quite different, or they may vanish."], "on_the_method": {"known_error": "We have no test on magnets or on bands as narrow as its electrons' and holes', whose masses depend strongly on the functional, and whose real carriers often hop as small polarons."}}, "run_times": {"this_property": ["r²SCAN single point with band energies, 6 runs (14 atoms, 400 k-points, spin-polarised): from 21 s (bands at 1 k-point) to 1.9 min (bands at 320 k-points) on 16 vCPUs (Intel Xeon), summing to 6.9 min.", "BoltzTraP2, band interpolation and Boltzmann transport (14 atoms, 6 bands, 353 irreducible k-points): 3 s on 4 vCPUs (AMD EPYC).", "Together these used 1.8 vCPU-hours."]}}